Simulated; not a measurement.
{"material": "amorphous La₀.₈Sm₀.₂O₁.₅ on 4H-SiC", "family": "amorphous insulators on GaN and silicon carbide", "design": {"channel": "4H-SiC", "host": "La", "guest": "Sm", "share": 0.2, "nitrogen": 0}, "what": "one periodic stack of amorphous La₀.₈Sm₀.₂O₁.₅ and 4H-SiC(0001), with two interfaces", "formula": "La27Sm7C120H24O63Si120", "method": "Quenched from the melt with the learned potential PET-MAD, and partly relaxed in r²SCAN (our DFT code) with the channel's inner planes held. The barriers use this stack's line-up, HSE06 edges for the channel, and dielectric-dependent PBE0 edges for the vibrating glass. The channel is two mirrored halves, whose backs are capped with hydrogen and face each other across a gap.", "check_against_measurements": {"summary": "Barriers for holes were compared with 18 photoemission values from three groups, mostly of simple oxides on GaN. A change of insulator within one group's values was 0.63 eV off, against 1.03 eV for predicting no change, but among the metal oxides alone it was hardly better than predicting no change. Barriers for electrons failed the same check (1.6 eV off, no better than no change), and oxynitrides, the interface's own dipole and the other properties are unchecked.", "properties": {"barrier for holes": {"bar": "missed, with an error in a change of 0.63 eV, where 0.5 was allowed and predicting no change gives 1.03", "least_change_taken_as_resolved": "0.65 eV"}}, "failed": {"barrier for electrons": "an error in a change of 1.63 eV, against a bar of 0.50 and 1.60 for predicting no change"}}, "known_limit": "Against 12 measured cases on GaN and SiC, ten of this method's conduction edges were within about 0.8 eV, as often high as low. MgO's was about 3 eV too low, and that of an oxide of Al and Ti 1.5 eV too high. So a change in the barrier for electrons between insulators was no better than predicting none. Where our DFT code holds a lanthanide's 4f shell in the core, it uses pslibrary's PAW files with an added f projector. That projector was set by agreement with VASP, so a repeat in VASP isn't wholly independent.", "caveats": ["The learned potential treated Sm as Y. DFT has Sm with its 4f shell in the core, so the edges leave out any 4f levels.", "By our own rule, a cell is partly crystallised if its cations' strongest Bragg peak is over half a perfect crystal's. Glassy ones have 0.15 to 0.4 of it, and some lie between.", "The hybrid's gaps of these glasses can miss those of real films by about 2 eV either way. Silica's is 9.9 eV against a measured 8.9 (Afanas'ev and Stesmans, 2000), and MgO's barriers on GaN are 2.3 eV for holes and 0.1 for electrons, against a measured 1.2 and 2.8 (Supardan and colleagues, 2019)."], "caution": "Some of these results are doubtful; see the notes after them.", "quench_ps": 13.8, "partly_crystallised": false, "strongest_bragg_peak_of_the_cations": 0.472, "barriers_ev": {"electrons": -0.003, "holes": 2.133}, "r2scan_gap_at_one_k_point_ev": 1.497, "largest_force_left_ev_angstrom": 0.212, "structure_from_learned_potential": {"lattice_angstrom": [[9.228, 5.328, 0.0], [-9.228, 5.328, 0.0], [0.0, 0.0, 46.079]], "sites_fractional": [["Si", 0.9995, 0.4958, 0.5956], ["Si", 0.1714, 0.8312, 0.5953], ["Si", 0.0042, 0.0042, 0.5964], ["Si", 0.1694, 0.3363, 0.5952], ["Si", 0.3426, 0.6704, 0.5949], ["Si", 0.3366, 0.1666, 0.5958], ["Si", 0.5043, 0.502, 0.5952], ["Si", 0.6756, 0.8311, 0.5948], ["Si", 0.5028, 0.0012, 0.5949], ["Si", 0.6703, 0.3425, 0.5945], ["Si", 0.8449, 0.6716, 0.5949], ["Si", 0.8277, 0.1653, 0.5942], ["C", 0.1702, 0.6642, 0.5819], ["C", 0.3354, 1.0, 0.5817], ["C", 0.1707, 0.1694, 0.5821], ["C", 0.3372, 0.5017, 0.5816], ["C", 0.5078, 0.8361, 0.5814], ["C", 0.5, 0.3342, 0.5813], ["C", 0.6724, 0.6648, 0.5811], ["C", 0.8369, 0.0015, 0.5815], ["C", 0.6652, 0.1708, 0.5809], ["C", 0.839, 0.5033, 0.5808], ["C", 0.0076, 0.8391, 0.5816], ["C", 0.0003, 0.3308, 0.5815], ["Si", 0.167, 0.6661, 0.5405], ["Si", 0.3335, 0.0001, 0.5404], ["Si", 0.1672, 0.167, 0.5406], ["Si", 0.3339, 0.5002, 0.5403], ["Si", 0.5014, 0.8339, 0.5403], ["Si", 0.4996, 0.3333, 0.5403], ["Si", 0.6676, 0.666, 0.5402], ["Si", 0.8341, 0.0001, 0.5404], ["Si", 0.6661, 0.1674, 0.5401], ["Si", 0.8344, 0.5006, 0.5401], ["Si", 0.0014, 0.8346, 0.5405], ["Si", 0.0, 0.3329, 0.5403], ["C", 0.1667, 0.5, 0.5265], ["C", 0.3333, 0.8333, 0.5265], ["C", 0.1667, 1.0, 0.5265], ["C", 0.3333, 0.3333, 0.5265], ["C", 0.5, 0.6667, 0.5265], ["C", 0.5, 0.1667, 0.5265], ["C", 0.6667, 0.5, 0.5265], ["C", 0.8333, 0.8333, 0.5265], ["C", 0.6667, 1.0, 0.5265], ["C", 0.8333, 0.3333, 0.5265], ["C", 0.0, 0.6667, 0.5265], ["C", 0.0, 0.1667, 0.5265], ["Si", 0.1667, 0.5, 0.4854], ["Si", 0.3333, 0.8333, 0.4854], ["Si", 0.1667, 1.0, 0.4854], ["Si", 0.3333, 0.3333, 0.4854], ["Si", 0.5, 0.6667, 0.4854], ["Si", 0.5, 0.1667, 0.4854], ["Si", 0.6667, 0.5, 0.4854], ["Si", 0.8333, 0.8333, 0.4854], ["Si", 0.6667, 1.0, 0.4854], ["Si", 0.8333, 0.3333, 0.4854], ["Si", 0.0, 0.6667, 0.4854], ["Si", 0.0, 0.1667, 0.4854], ["C", 0.1667, 0.6667, 0.4717], ["C", 0.3333, 0.0, 0.4717], ["C", 0.1667, 0.1667, 0.4717], ["C", 0.3333, 0.5, 0.4717], ["C", 0.5, 0.8333, 0.4717], ["C", 0.5, 0.3333, 0.4717], ["C", 0.6667, 0.6667, 0.4717], ["C", 0.8333, 0.0, 0.4717], ["C", 0.6667, 0.1667, 0.4717], ["C", 0.8333, 0.5, 0.4717], ["C", 0.0, 0.8333, 0.4717], ["C", 0.0, 0.3333, 0.4717], ["Si", 0.1667, 0.6667, 0.4308], ["Si", 0.3333, 0.0, 0.4308], ["Si", 0.1667, 0.1667, 0.4308], ["Si", 0.3333, 0.5, 0.4308], ["Si", 0.5, 0.8333, 0.4308], ["Si", 0.5, 0.3333, 0.4308], ["Si", 0.6667, 0.6667, 0.4308], ["Si", 0.8333, 0.0, 0.4308], ["Si", 0.6667, 0.1667, 0.4308], ["Si", 0.8333, 0.5, 0.4308], ["Si", 0.0, 0.8333, 0.4308], ["Si", 0.0, 0.3333, 0.4308], ["C", 1.0, 0.5, 0.4173], ["C", 0.1667, 0.8333, 0.4173], ["C", 0.0, 0.0, 0.4173], ["C", 0.1667, 0.3333, 0.4173], ["C", 0.3333, 0.6667, 0.4173], ["C", 0.3333, 0.1667, 0.4173], ["C", 0.5, 0.5, 0.4173], ["C", 0.6667, 0.8333, 0.4173], ["C", 0.5, 1.0, 0.4173], ["C", 0.6667, 0.3333, 0.4173], ["C", 0.8333, 0.6667, 0.4173], ["C", 0.8333, 0.1667, 0.4173], ["Si", 1.0, 0.5, 0.3762], ["Si", 0.1667, 0.8333, 0.3762], ["Si", 0.0, 0.0, 0.3762], ["Si", 0.1667, 0.3333, 0.3762], ["Si", 0.3333, 0.6667, 0.3762], ["Si", 0.3333, 0.1667, 0.3762], ["Si", 0.5, 0.5, 0.3762], ["Si", 0.6667, 0.8333, 0.3762], ["Si", 0.5, 1.0, 0.3762], ["Si", 0.6667, 0.3333, 0.3762], ["Si", 0.8333, 0.6667, 0.3762], ["Si", 0.8333, 0.1667, 0.3762], ["C", 0.1667, 0.6667, 0.3625], ["C", 0.3333, 0.0, 0.3625], ["C", 0.1667, 0.1667, 0.3625], ["C", 0.3333, 0.5, 0.3625], ["C", 0.5, 0.8333, 0.3625], ["C", 0.5, 0.3333, 0.3625], ["C", 0.6667, 0.6667, 0.3625], ["C", 0.8333, 0.0, 0.3625], ["C", 0.6667, 0.1667, 0.3625], ["C", 0.8333, 0.5, 0.3625], ["C", 0.0, 0.8333, 0.3625], ["C", 0.0, 0.3333, 0.3625], ["H", 0.1667, 0.6667, 0.3392], ["H", 0.3333, 0.0, 0.3392], ["H", 0.1667, 0.1667, 0.3392], ["H", 0.3333, 0.5, 0.3392], ["H", 0.5, 0.8333, 0.3392], ["H", 0.5, 0.3333, 0.3392], ["H", 0.6667, 0.6667, 0.3392], ["H", 0.8333, 0.0, 0.3392], ["H", 0.6667, 0.1667, 0.3392], ["H", 0.8333, 0.5, 0.3392], ["H", 0.0, 0.8333, 0.3392], ["H", 0.0, 0.3333, 0.3392], ["Si", 0.9985, 0.499, 0.0011], ["Si", 0.1657, 0.8355, 0.9984], ["Si", 0.9951, 0.9986, 0.9992], ["Si", 0.16, 0.3288, 0.9985], ["Si", 0.33, 0.6667, 0.9976], ["Si", 0.3283, 0.1645, 0.0001], ["Si", 0.4983, 0.4981, 0.9968], ["Si", 0.6603, 0.8332, 0.9981], ["Si", 0.4988, 0.0038, 0.0006], ["Si", 0.6735, 0.3339, 0.9995], ["Si", 0.8336, 0.6654, 0.9994], ["Si", 0.8306, 0.1641, 0.0067], ["C", 0.1659, 0.6679, 0.013], ["C", 0.3307, 0.9999, 0.0138], ["C", 0.1621, 0.1654, 0.0135], ["C", 0.3306, 0.4981, 0.0114], ["C", 0.496, 0.8331, 0.013], ["C", 0.5015, 0.333, 0.0119], ["C", 0.6639, 0.6661, 0.0119], ["C", 0.8286, 0.9951, 0.0141], ["C", 0.6651, 0.1671, 0.0154], ["C", 0.8332, 0.5004, 0.0144], ["C", 0.9988, 0.8338, 0.0131], ["C", 0.9992, 0.3329, 0.015], ["Si", 0.1671, 0.6676, 0.0541], ["Si", 0.3323, 0.9995, 0.0545], ["Si", 0.1659, 0.1665, 0.0543], ["Si", 0.3332, 0.4997, 0.0534], ["Si", 0.4989, 0.8326, 0.054], ["Si", 0.5005, 0.3339, 0.0537], ["Si", 0.6657, 0.6663, 0.0536], ["Si", 0.8324, 0.9985, 0.0551], ["Si", 0.6662, 0.1669, 0.0557], ["Si", 0.8331, 0.5004, 0.0548], ["Si", 0.0002, 0.8335, 0.0541], ["Si", 0.0004, 0.3334, 0.0555], ["C", 0.1667, 0.5, 0.0682], ["C", 0.3333, 0.8333, 0.0682], ["C", 0.1667, 1.0, 0.0682], ["C", 0.3333, 0.3333, 0.0682], ["C", 0.5, 0.6667, 0.0682], ["C", 0.5, 0.1667, 0.0682], ["C", 0.6667, 0.5, 0.0682], ["C", 0.8333, 0.8333, 0.0682], ["C", 0.6667, 1.0, 0.0682], ["C", 0.8333, 0.3333, 0.0682], ["C", 0.0, 0.6667, 0.0682], ["C", 0.0, 0.1667, 0.0682], ["Si", 0.1667, 0.5, 0.1093], ["Si", 0.3333, 0.8333, 0.1093], ["Si", 0.1667, 1.0, 0.1093], ["Si", 0.3333, 0.3333, 0.1093], ["Si", 0.5, 0.6667, 0.1093], ["Si", 0.5, 0.1667, 0.1093], ["Si", 0.6667, 0.5, 0.1093], ["Si", 0.8333, 0.8333, 0.1093], ["Si", 0.6667, 1.0, 0.1093], ["Si", 0.8333, 0.3333, 0.1093], ["Si", 0.0, 0.6667, 0.1093], ["Si", 0.0, 0.1667, 0.1093], ["C", 0.1667, 0.6667, 0.123], ["C", 0.3333, 0.0, 0.123], ["C", 0.1667, 0.1667, 0.123], ["C", 0.3333, 0.5, 0.123], ["C", 0.5, 0.8333, 0.123], ["C", 0.5, 0.3333, 0.123], ["C", 0.6667, 0.6667, 0.123], ["C", 0.8333, 0.0, 0.123], ["C", 0.6667, 0.1667, 0.123], ["C", 0.8333, 0.5, 0.123], ["C", 0.0, 0.8333, 0.123], ["C", 0.0, 0.3333, 0.123], ["Si", 0.1667, 0.6667, 0.1639], ["Si", 0.3333, 0.0, 0.1639], ["Si", 0.1667, 0.1667, 0.1639], ["Si", 0.3333, 0.5, 0.1639], ["Si", 0.5, 0.8333, 0.1639], ["Si", 0.5, 0.3333, 0.1639], ["Si", 0.6667, 0.6667, 0.1639], ["Si", 0.8333, 0.0, 0.1639], ["Si", 0.6667, 0.1667, 0.1639], ["Si", 0.8333, 0.5, 0.1639], ["Si", 0.0, 0.8333, 0.1639], ["Si", 0.0, 0.3333, 0.1639], ["C", 1.0, 0.5, 0.1775], ["C", 0.1667, 0.8333, 0.1775], ["C", 0.0, 0.0, 0.1775], ["C", 0.1667, 0.3333, 0.1775], ["C", 0.3333, 0.6667, 0.1775], ["C", 0.3333, 0.1667, 0.1775], ["C", 0.5, 0.5, 0.1775], ["C", 0.6667, 0.8333, 0.1775], ["C", 0.5, 1.0, 0.1775], ["C", 0.6667, 0.3333, 0.1775], ["C", 0.8333, 0.6667, 0.1775], ["C", 0.8333, 0.1667, 0.1775], ["Si", 1.0, 0.5, 0.2186], ["Si", 0.1667, 0.8333, 0.2186], ["Si", 0.0, 0.0, 0.2186], ["Si", 0.1667, 0.3333, 0.2186], ["Si", 0.3333, 0.6667, 0.2186], ["Si", 0.3333, 0.1667, 0.2186], ["Si", 0.5, 0.5, 0.2186], ["Si", 0.6667, 0.8333, 0.2186], ["Si", 0.5, 1.0, 0.2186], ["Si", 0.6667, 0.3333, 0.2186], ["Si", 0.8333, 0.6667, 0.2186], ["Si", 0.8333, 0.1667, 0.2186], ["C", 0.1667, 0.6667, 0.2323], ["C", 0.3333, 0.0, 0.2323], ["C", 0.1667, 0.1667, 0.2323], ["C", 0.3333, 0.5, 0.2323], ["C", 0.5, 0.8333, 0.2323], ["C", 0.5, 0.3333, 0.2323], ["C", 0.6667, 0.6667, 0.2323], ["C", 0.8333, 0.0, 0.2323], ["C", 0.6667, 0.1667, 0.2323], ["C", 0.8333, 0.5, 0.2323], ["C", 0.0, 0.8333, 0.2323], ["C", 0.0, 0.3333, 0.2323], ["H", 0.1667, 0.6667, 0.2555], ["H", 0.3333, 0.0, 0.2555], ["H", 0.1667, 0.1667, 0.2555], ["H", 0.3333, 0.5, 0.2555], ["H", 0.5, 0.8333, 0.2555], ["H", 0.5, 0.3333, 0.2555], ["H", 0.6667, 0.6667, 0.2555], ["H", 0.8333, 0.0, 0.2555], ["H", 0.6667, 0.1667, 0.2555], ["H", 0.8333, 0.5, 0.2555], ["H", 0.0, 0.8333, 0.2555], ["H", 0.0, 0.3333, 0.2555], ["La", 0.7392, 0.0388, 0.7358], ["O", 0.994, 0.4821, 0.9664], ["O", 0.6688, 0.7607, 0.6969], ["O", 0.4742, 0.6329, 0.8068], ["O", 0.9818, 0.1587, 0.7475], ["O", 0.5224, 0.8214, 0.7581], ["O", 0.7335, 0.0929, 0.6885], ["Sm", 0.4202, 0.4112, 0.7934], ["O", 0.9801, 0.9996, 0.9642], ["O", 0.9771, 0.047, 0.8783], ["La", 0.0227, 0.645, 0.9305], ["La", 0.1358, 0.0265, 0.9283], ["La", 0.6337, 0.3773, 0.8562], ["O", 0.6703, 0.3668, 0.6296], ["O", 0.1795, 0.9965, 0.8394], ["O", 0.3831, 0.7405, 0.6993], ["O", 0.9967, 0.4199, 0.9079], ["Sm", 0.4858, 0.6357, 0.7277], ["O", 0.7109, 0.8252, 0.8447], ["La", 0.175, 0.6215, 0.6607], ["O", 0.8579, 0.3989, 0.7578], ["La", 0.953, 0.4926, 0.7154], ["O", 0.338, 0.7404, 0.8387], ["O", 0.5707, 0.1156, 0.7437], ["O", 0.8638, 0.5691, 0.8426], ["La", 0.1506, 0.9579, 0.6654], ["La", 0.9323, 0.8275, 0.8572], ["O", 0.3881, 0.0736, 0.6918], ["La", 0.6069, 0.1953, 0.6624], ["O", 0.4977, 0.4937, 0.9608], ["La", 0.3441, 0.9045, 0.7267], ["La", 0.1893, 0.2425, 0.8588], ["O", 0.513, 0.03, 0.9661], ["O", 0.3611, 0.6791, 0.6306], ["O", 0.2028, 0.7406, 0.8935], ["O", 0.1737, 0.3439, 0.6315], ["O", 0.0788, 0.5491, 0.8028], ["Sm", 0.3113, 0.6905, 0.7914], ["O", 0.8671, 0.6839, 0.6301], ["La", 0.5648, 0.8572, 0.6626], ["O", 0.6085, 0.3483, 0.7994], ["O", 0.8024, 0.1579, 0.6292], ["La", 0.7027, 0.6961, 0.9294], ["O", 0.7039, 0.0789, 0.909], ["La", 0.4689, 0.8813, 0.9291], ["La", 0.7008, 0.8128, 0.7934], ["O", 0.7552, 0.0673, 0.7936], ["O", 0.1044, 0.7456, 0.7003], ["O", 0.3232, 0.2104, 0.757], ["Sm", 0.3353, 0.3343, 0.6589], ["O", 0.5018, 0.9992, 0.6305], ["O", 0.2805, 0.2635, 0.9086], ["O", 0.1657, 0.8407, 0.9629], ["O", 0.2553, 0.4777, 0.8737], ["La", 0.8614, 0.5639, 0.7924], ["O", 0.6547, 0.8407, 0.9629], ["O", 0.184, 0.2331, 0.8058], ["O", 0.2768, 0.4838, 0.7593], ["O", 0.4253, 0.4252, 0.703], ["O", 0.6067, 0.5579, 0.7595], ["O", 0.328, 0.67, 0.9621], ["O", 0.011, 0.0164, 0.6322], ["La", 0.8724, 0.2464, 0.9414], ["O", 0.506, 0.6976, 0.9038], ["O", 0.6972, 0.3256, 0.9646], ["O", 0.9401, 0.7895, 0.9062], ["O", 0.3823, 0.0491, 0.9073], ["La", 0.5061, 0.273, 0.9324], ["O", 0.1334, 0.3181, 0.9635], ["Sm", 0.1635, 0.0192, 0.792], ["La", 0.9658, 0.1887, 0.6627], ["O", 0.9951, 0.4825, 0.6309], ["O", 0.3391, 0.1664, 0.6323], ["La", 0.5576, 0.1066, 0.795], ["La", 0.0035, 0.2967, 0.7912], ["Sm", 0.4676, 0.6375, 0.856], ["O", 0.315, 0.1599, 0.9651], ["O", 0.5043, 0.5023, 0.6314], ["La", 0.0853, 0.536, 0.8592], ["O", 0.6891, 0.8162, 0.6299], ["O", 0.1785, 0.8216, 0.6309], ["O", 0.7292, 0.4254, 0.6949], ["O", 0.646, 0.4732, 0.9012], ["La", 0.2866, 0.474, 0.9262], ["La", 0.7802, 0.0761, 0.8626], ["La", 0.5583, 0.3324, 0.7343], ["O", 0.0844, 0.3998, 0.6952], ["La", 0.7067, 0.6046, 0.6638], ["O", 0.9372, 0.8286, 0.7967], ["La", 0.3398, 0.9404, 0.8631], ["Sm", 0.1955, 0.2881, 0.7282], ["O", 0.9795, 0.2842, 0.8424], ["O", 0.4521, 0.4185, 0.8428], ["O", 0.3, 0.9087, 0.7814], ["O", 0.8387, 0.6575, 0.9643], ["O", 0.5807, 0.1263, 0.8464], ["O", 0.1547, 0.1658, 0.6861]]}, "structure_after_r2scan": {"lattice_angstrom": [[9.228, 5.328, 0.0], [-9.228, 5.328, 0.0], [0.0, 0.0, 46.079]], "sites_fractional": [["Si", 0.0006, 0.4937, 0.5964], ["Si", 0.1703, 0.8326, 0.595], ["Si", 0.0023, 0.0047, 0.5953], ["Si", 0.1719, 0.3358, 0.5942], ["Si", 0.3437, 0.6704, 0.5949], ["Si", 0.3356, 0.1648, 0.5948], ["Si", 0.5041, 0.5005, 0.5943], ["Si", 0.6749, 0.8285, 0.5938], ["Si", 0.5011, 0.0016, 0.5944], ["Si", 0.6703, 0.3405, 0.5939], ["Si", 0.8449, 0.6704, 0.5948], ["Si", 0.8241, 0.1587, 0.5936], ["C", 0.1699, 0.664, 0.5826], ["C", 0.3344, 0.9986, 0.5809], ["C", 0.1706, 0.1685, 0.5813], ["C", 0.3381, 0.5025, 0.581], ["C", 0.508, 0.8364, 0.5814], ["C", 0.5001, 0.3329, 0.5809], ["C", 0.6725, 0.6629, 0.5806], ["C", 0.8351, 0.9985, 0.5805], ["C", 0.665, 0.1697, 0.5805], ["C", 0.8404, 0.5023, 0.5811], ["C", 0.0063, 0.8385, 0.5814], ["C", 0.9991, 0.328, 0.5819], ["Si", 0.1668, 0.6658, 0.5408], ["Si", 0.3332, 0.9998, 0.5401], ["Si", 0.1673, 0.1667, 0.5403], ["Si", 0.3341, 0.5004, 0.5401], ["Si", 0.5015, 0.834, 0.5403], ["Si", 0.4996, 0.333, 0.5401], ["Si", 0.6677, 0.6656, 0.54], ["Si", 0.8337, 0.9996, 0.5399], ["Si", 0.6659, 0.1672, 0.5399], ["Si", 0.8349, 0.5005, 0.5403], ["Si", 0.0011, 0.8345, 0.5404], ["Si", 0.9995, 0.3323, 0.5405], ["C", 0.1667, 0.5, 0.5265], ["C", 0.3333, 0.8333, 0.5265], ["C", 0.1667, 1.0, 0.5265], ["C", 0.3333, 0.3333, 0.5265], ["C", 0.5, 0.6667, 0.5265], ["C", 0.5, 0.1667, 0.5265], ["C", 0.6667, 0.5, 0.5265], ["C", 0.8333, 0.8333, 0.5265], ["C", 0.6667, 1.0, 0.5265], ["C", 0.8333, 0.3333, 0.5265], ["C", 0.0, 0.6667, 0.5265], ["C", 0.0, 0.1667, 0.5265], ["Si", 0.1667, 0.5, 0.4854], ["Si", 0.3333, 0.8333, 0.4854], ["Si", 0.1667, 1.0, 0.4854], ["Si", 0.3333, 0.3333, 0.4854], ["Si", 0.5, 0.6667, 0.4854], ["Si", 0.5, 0.1667, 0.4854], ["Si", 0.6667, 0.5, 0.4854], ["Si", 0.8333, 0.8333, 0.4854], ["Si", 0.6667, 1.0, 0.4854], ["Si", 0.8333, 0.3333, 0.4854], ["Si", 0.0, 0.6667, 0.4854], ["Si", 0.0, 0.1667, 0.4854], ["C", 0.1667, 0.6667, 0.4717], ["C", 0.3333, 0.0, 0.4717], ["C", 0.1667, 0.1667, 0.4717], ["C", 0.3333, 0.5, 0.4717], ["C", 0.5, 0.8333, 0.4717], ["C", 0.5, 0.3333, 0.4717], ["C", 0.6667, 0.6667, 0.4717], ["C", 0.8333, 0.0, 0.4717], ["C", 0.6667, 0.1667, 0.4717], ["C", 0.8333, 0.5, 0.4717], ["C", 0.0, 0.8333, 0.4717], ["C", 0.0, 0.3333, 0.4717], ["Si", 0.1667, 0.6667, 0.4308], ["Si", 0.3333, 0.0, 0.4308], ["Si", 0.1667, 0.1667, 0.4308], ["Si", 0.3333, 0.5, 0.4308], ["Si", 0.5, 0.8333, 0.4308], ["Si", 0.5, 0.3333, 0.4308], ["Si", 0.6667, 0.6667, 0.4308], ["Si", 0.8333, 0.0, 0.4308], ["Si", 0.6667, 0.1667, 0.4308], ["Si", 0.8333, 0.5, 0.4308], ["Si", 0.0, 0.8333, 0.4308], ["Si", 0.0, 0.3333, 0.4308], ["C", 1.0, 0.5, 0.4173], ["C", 0.1667, 0.8333, 0.4173], ["C", 0.0, 0.0, 0.4173], ["C", 0.1667, 0.3333, 0.4173], ["C", 0.3333, 0.6667, 0.4173], ["C", 0.3333, 0.1667, 0.4173], ["C", 0.5, 0.5, 0.4173], ["C", 0.6667, 0.8333, 0.4173], ["C", 0.5, 1.0, 0.4173], ["C", 0.6667, 0.3333, 0.4173], ["C", 0.8333, 0.6667, 0.4173], ["C", 0.8333, 0.1667, 0.4173], ["Si", 1.0, 0.5, 0.3762], ["Si", 0.1667, 0.8333, 0.3762], ["Si", 0.0, 0.0, 0.3762], ["Si", 0.1667, 0.3333, 0.3762], ["Si", 0.3333, 0.6667, 0.3762], ["Si", 0.3333, 0.1667, 0.3762], ["Si", 0.5, 0.5, 0.3762], ["Si", 0.6667, 0.8333, 0.3762], ["Si", 0.5, 1.0, 0.3762], ["Si", 0.6667, 0.3333, 0.3762], ["Si", 0.8333, 0.6667, 0.3762], ["Si", 0.8333, 0.1667, 0.3762], ["C", 0.1667, 0.6667, 0.3625], ["C", 0.3333, 0.0, 0.3625], ["C", 0.1667, 0.1667, 0.3625], ["C", 0.3333, 0.5, 0.3625], ["C", 0.5, 0.8333, 0.3625], ["C", 0.5, 0.3333, 0.3625], ["C", 0.6667, 0.6667, 0.3625], ["C", 0.8333, 0.0, 0.3625], ["C", 0.6667, 0.1667, 0.3625], ["C", 0.8333, 0.5, 0.3625], ["C", 0.0, 0.8333, 0.3625], ["C", 0.0, 0.3333, 0.3625], ["H", 0.1667, 0.6667, 0.3392], ["H", 0.3333, 0.0, 0.3392], ["H", 0.1667, 0.1667, 0.3392], ["H", 0.3333, 0.5, 0.3392], ["H", 0.5, 0.8333, 0.3392], ["H", 0.5, 0.3333, 0.3392], ["H", 0.6667, 0.6667, 0.3392], ["H", 0.8333, 0.0, 0.3392], ["H", 0.6667, 0.1667, 0.3392], ["H", 0.8333, 0.5, 0.3392], ["H", 0.0, 0.8333, 0.3392], ["H", 0.0, 0.3333, 0.3392], ["Si", 0.998, 0.502, 0.0012], ["Si", 0.1636, 0.8347, 0.9984], ["Si", 0.9951, 0.9989, 0.9998], ["Si", 0.1588, 0.3272, 0.9987], ["Si", 0.3286, 0.6667, 0.9977], ["Si", 0.3266, 0.1636, 0.0001], ["Si", 0.4954, 0.4963, 0.9972], ["Si", 0.659, 0.834, 0.9985], ["Si", 0.4969, 0.0035, 0.0014], ["Si", 0.6727, 0.3353, 0.9997], ["Si", 0.8319, 0.6655, 0.9998], ["Si", 0.8295, 0.1637, 0.0108], ["C", 0.1653, 0.6682, 0.0131], ["C", 0.3289, 0.9992, 0.0139], ["C", 0.1618, 0.1655, 0.0138], ["C", 0.3287, 0.4976, 0.0114], ["C", 0.4947, 0.8331, 0.0131], ["C", 0.4998, 0.3319, 0.0119], ["C", 0.6623, 0.6661, 0.0118], ["C", 0.828, 0.9959, 0.0143], ["C", 0.6647, 0.1675, 0.0155], ["C", 0.8324, 0.5009, 0.0146], ["C", 0.9973, 0.8336, 0.0133], ["C", 0.9974, 0.3329, 0.0144], ["Si", 0.1668, 0.668, 0.0541], ["Si", 0.3315, 0.9988, 0.0545], ["Si", 0.1664, 0.1665, 0.0544], ["Si", 0.3329, 0.4994, 0.0534], ["Si", 0.498, 0.8321, 0.0541], ["Si", 0.5004, 0.3339, 0.0537], ["Si", 0.665, 0.666, 0.0535], ["Si", 0.8323, 0.998, 0.0558], ["Si", 0.6656, 0.167, 0.0563], ["Si", 0.8331, 0.5008, 0.0548], ["Si", 0.0003, 0.8334, 0.0541], ["Si", 0.0006, 0.334, 0.0559], ["C", 0.1667, 0.5, 0.0682], ["C", 0.3333, 0.8333, 0.0682], ["C", 0.1667, 1.0, 0.0682], ["C", 0.3333, 0.3333, 0.0682], ["C", 0.5, 0.6667, 0.0682], ["C", 0.5, 0.1667, 0.0682], ["C", 0.6667, 0.5, 0.0682], ["C", 0.8333, 0.8333, 0.0682], ["C", 0.6667, 1.0, 0.0682], ["C", 0.8333, 0.3333, 0.0682], ["C", 0.0, 0.6667, 0.0682], ["C", 0.0, 0.1667, 0.0682], ["Si", 0.1667, 0.5, 0.1093], ["Si", 0.3333, 0.8333, 0.1093], ["Si", 0.1667, 1.0, 0.1093], ["Si", 0.3333, 0.3333, 0.1093], ["Si", 0.5, 0.6667, 0.1093], ["Si", 0.5, 0.1667, 0.1093], ["Si", 0.6667, 0.5, 0.1093], ["Si", 0.8333, 0.8333, 0.1093], ["Si", 0.6667, 1.0, 0.1093], ["Si", 0.8333, 0.3333, 0.1093], ["Si", 0.0, 0.6667, 0.1093], ["Si", 0.0, 0.1667, 0.1093], ["C", 0.1667, 0.6667, 0.123], ["C", 0.3333, 0.0, 0.123], ["C", 0.1667, 0.1667, 0.123], ["C", 0.3333, 0.5, 0.123], ["C", 0.5, 0.8333, 0.123], ["C", 0.5, 0.3333, 0.123], ["C", 0.6667, 0.6667, 0.123], ["C", 0.8333, 0.0, 0.123], ["C", 0.6667, 0.1667, 0.123], ["C", 0.8333, 0.5, 0.123], ["C", 0.0, 0.8333, 0.123], ["C", 0.0, 0.3333, 0.123], ["Si", 0.1667, 0.6667, 0.1639], ["Si", 0.3333, 0.0, 0.1639], ["Si", 0.1667, 0.1667, 0.1639], ["Si", 0.3333, 0.5, 0.1639], ["Si", 0.5, 0.8333, 0.1639], ["Si", 0.5, 0.3333, 0.1639], ["Si", 0.6667, 0.6667, 0.1639], ["Si", 0.8333, 0.0, 0.1639], ["Si", 0.6667, 0.1667, 0.1639], ["Si", 0.8333, 0.5, 0.1639], ["Si", 0.0, 0.8333, 0.1639], ["Si", 0.0, 0.3333, 0.1639], ["C", 1.0, 0.5, 0.1775], ["C", 0.1667, 0.8333, 0.1775], ["C", 0.0, 0.0, 0.1775], ["C", 0.1667, 0.3333, 0.1775], ["C", 0.3333, 0.6667, 0.1775], ["C", 0.3333, 0.1667, 0.1775], ["C", 0.5, 0.5, 0.1775], ["C", 0.6667, 0.8333, 0.1775], ["C", 0.5, 1.0, 0.1775], ["C", 0.6667, 0.3333, 0.1775], ["C", 0.8333, 0.6667, 0.1775], ["C", 0.8333, 0.1667, 0.1775], ["Si", 1.0, 0.5, 0.2186], ["Si", 0.1667, 0.8333, 0.2186], ["Si", 0.0, 0.0, 0.2186], ["Si", 0.1667, 0.3333, 0.2186], ["Si", 0.3333, 0.6667, 0.2186], ["Si", 0.3333, 0.1667, 0.2186], ["Si", 0.5, 0.5, 0.2186], ["Si", 0.6667, 0.8333, 0.2186], ["Si", 0.5, 1.0, 0.2186], ["Si", 0.6667, 0.3333, 0.2186], ["Si", 0.8333, 0.6667, 0.2186], ["Si", 0.8333, 0.1667, 0.2186], ["C", 0.1667, 0.6667, 0.2323], ["C", 0.3333, 0.0, 0.2323], ["C", 0.1667, 0.1667, 0.2323], ["C", 0.3333, 0.5, 0.2323], ["C", 0.5, 0.8333, 0.2323], ["C", 0.5, 0.3333, 0.2323], ["C", 0.6667, 0.6667, 0.2323], ["C", 0.8333, 0.0, 0.2323], ["C", 0.6667, 0.1667, 0.2323], ["C", 0.8333, 0.5, 0.2323], ["C", 0.0, 0.8333, 0.2323], ["C", 0.0, 0.3333, 0.2323], ["H", 0.1667, 0.6667, 0.2555], ["H", 0.3333, 0.0, 0.2555], ["H", 0.1667, 0.1667, 0.2555], ["H", 0.3333, 0.5, 0.2555], ["H", 0.5, 0.8333, 0.2555], ["H", 0.5, 0.3333, 0.2555], ["H", 0.6667, 0.6667, 0.2555], ["H", 0.8333, 0.0, 0.2555], ["H", 0.6667, 0.1667, 0.2555], ["H", 0.8333, 0.5, 0.2555], ["H", 0.0, 0.8333, 0.2555], ["H", 0.0, 0.3333, 0.2555], ["La", 0.7373, 0.0413, 0.7326], ["O", 0.9974, 0.4894, 0.9663], ["O", 0.6795, 0.7911, 0.6975], ["O", 0.4725, 0.6442, 0.8075], ["O", 0.9709, 0.1635, 0.7485], ["O", 0.5266, 0.8387, 0.7596], ["O", 0.7388, 0.1198, 0.6874], ["Sm", 0.4166, 0.418, 0.7931], ["O", 0.9768, 0.0015, 0.9651], ["O", 0.9794, 0.0516, 0.8803], ["La", 0.0092, 0.6502, 0.9305], ["La", 0.1246, 0.0284, 0.9288], ["La", 0.625, 0.3734, 0.8566], ["O", 0.6714, 0.3625, 0.629], ["O", 0.1819, 0.0123, 0.8394], ["O", 0.3969, 0.7813, 0.6976], ["O", 0.9936, 0.4304, 0.9091], ["Sm", 0.4865, 0.654, 0.7272], ["O", 0.7137, 0.8305, 0.8463], ["La", 0.1893, 0.6493, 0.6604], ["O", 0.8333, 0.4249, 0.7534], ["La", 0.945, 0.5134, 0.7123], ["O", 0.3259, 0.7399, 0.8405], ["O", 0.5711, 0.1256, 0.7418], ["O", 0.8452, 0.5654, 0.8426], ["La", 0.1288, 0.9629, 0.6638], ["La", 0.9383, 0.8239, 0.8605], ["O", 0.3729, 0.1059, 0.6915], ["La", 0.5898, 0.1991, 0.6625], ["O", 0.491, 0.4885, 0.9612], ["La", 0.3396, 0.9313, 0.7253], ["La", 0.1835, 0.2458, 0.8593], ["O", 0.5152, 0.037, 0.9671], ["O", 0.3668, 0.6831, 0.6306], ["O", 0.1165, 0.7489, 0.8824], ["O", 0.1832, 0.3464, 0.63], ["O", 0.0619, 0.5453, 0.8026], ["Sm", 0.3021, 0.6969, 0.791], ["O", 0.8677, 0.6829, 0.6302], ["La", 0.5863, 0.8844, 0.6599], ["O", 0.6026, 0.3491, 0.7996], ["O", 0.789, 0.134, 0.6284], ["La", 0.6881, 0.6857, 0.9312], ["O", 0.7035, 0.0924, 0.9099], ["La", 0.4815, 0.8897, 0.9313], ["La", 0.6995, 0.8243, 0.7945], ["O", 0.7548, 0.0763, 0.7954], ["O", 0.1031, 0.7671, 0.6992], ["O", 0.3217, 0.2182, 0.7565], ["Sm", 0.3381, 0.3297, 0.6597], ["O", 0.4952, 0.003, 0.6301], ["O", 0.2812, 0.2629, 0.9088], ["O", 0.1591, 0.8373, 0.9628], ["O", 0.2453, 0.4797, 0.8759], ["La", 0.8454, 0.5695, 0.7919], ["O", 0.6557, 0.8474, 0.9634], ["O", 0.1742, 0.2425, 0.8059], ["O", 0.2752, 0.4987, 0.7597], ["O", 0.4278, 0.4402, 0.7037], ["O", 0.6143, 0.5757, 0.7606], ["O", 0.3287, 0.6711, 0.9621], ["O", 0.0045, 0.0212, 0.6308], ["La", 0.8753, 0.2591, 0.9419], ["O", 0.4978, 0.7012, 0.9059], ["O", 0.697, 0.3269, 0.9648], ["O", 0.9142, 0.7943, 0.9097], ["O", 0.3727, 0.0309, 0.9086], ["La", 0.5005, 0.261, 0.9327], ["O", 0.1277, 0.3136, 0.9636], ["Sm", 0.155, 0.0249, 0.7913], ["La", 0.9734, 0.2343, 0.6594], ["O", 0.0024, 0.4773, 0.6321], ["O", 0.3357, 0.1605, 0.6309], ["La", 0.5557, 0.1085, 0.7937], ["La", 0.9929, 0.2958, 0.7922], ["Sm", 0.4657, 0.6402, 0.8573], ["O", 0.3105, 0.1579, 0.9652], ["O", 0.5055, 0.5011, 0.6304], ["La", 0.0713, 0.5344, 0.8584], ["O", 0.6876, 0.8085, 0.6289], ["O", 0.1757, 0.8301, 0.6308], ["O", 0.7165, 0.4361, 0.6925], ["O", 0.639, 0.4648, 0.9026], ["La", 0.2839, 0.4717, 0.9275], ["La", 0.7775, 0.0745, 0.8635], ["La", 0.5641, 0.3475, 0.7343], ["O", 0.0928, 0.4315, 0.6955], ["La", 0.7017, 0.6198, 0.6622], ["O", 0.9285, 0.8308, 0.7956], ["La", 0.3317, 0.9432, 0.8625], ["Sm", 0.189, 0.2976, 0.728], ["O", 0.9697, 0.2811, 0.8434], ["O", 0.4444, 0.419, 0.8434], ["O", 0.2987, 0.9187, 0.7803], ["O", 0.8348, 0.6544, 0.9648], ["O", 0.575, 0.1254, 0.8458], ["O", 0.1302, 0.1737, 0.6849]]}, "definitions": "The barrier for holes is the channel's valence edge less the insulator's, and that for electrons is the insulator's conduction edge less the channel's. By our own rule, the glass's valence edge passes over one filled level for every 20 anions, which in oxides usually puts it 0.2 to 0.7 eV under the highest, and with nitrogen can put it further. Its conduction edge passes over up to as many empty levels that are spread over fewer than ten atoms.", "notes_on_the_results": {"caveats": ["Half or more of this design's stacks partly crystallised, so its mean barriers aren't those of a wholly amorphous insulator."]}, "run_times": ["r²SCAN and HSE06 on the channel's crystal in our DFT code (8 atoms): 8 s on 16 vCPUs (Intel Xeon).", "melt, quench and vibrations of the glass with PET-MAD, 6 runs (90 atoms): 1,674 to 1,742 s each on 4 vCPUs (AMD EPYC).", "r²SCAN relaxation of the glass in our DFT code, 6 runs (90 atoms): 443 to 1,576 s each on 16 vCPUs (AMD EPYC, Intel Xeon).", "levels of the glass in our DFT code, once with HSE06 and twice with dielectric-dependent PBE0, 6 runs (90 atoms): 306 to 807 s each on 16 vCPUs (AMD EPYC, Intel Xeon).", "melt and quench of the insulator on the channel with PET-MAD, 10 runs (265 atoms): 685 to 6,556 s each on 16 vCPUs (AMD EPYC, Intel Xeon).", "r²SCAN relaxation of the stack in our DFT code, 10 runs (361 atoms): 287 to 1,884 s each on 16 vCPUs (AMD EPYC, Intel Xeon)."]}